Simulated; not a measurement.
{"formula": "AmI5", "space_group": "Cm", "property": "magnetic ground state among collinear orders", "method": {"name": "r²SCAN+rVV10", "program": "dft", "known_error": "On compounds of Ce, Yb and the actinides in our tests, it told rightly whether a magnet has a net moment or is an antiferromagnet in 29 of 41, and gave moments to 30 of 43 that have no magnetic order."}, "notes": ["The moments are spins alone, and a site's is that within a sphere whose radius is about 0.4 of its atom's shortest bond.", "A label such as I1 counts that element's sites, in the structure's order.", "The values with spin–orbit coupling rest on a further run, with no atom moved and the spins started along c. All the others leave it out.", "The polarisation is averaged over about 0.1 eV.", "Nearly all the compounds of Am from which the hull is built are copies of like elements' compounds, so a missing competing phase is likelier than usual.", "A partly filled 5f shell has several states in r²SCAN, and a calculation can end in one that is up to 0.1 eV per atom above the lowest, with another gap and another ranking of the magnetic orders. In our tests against measurement, r²SCAN bound trivalent americium too weakly, by about 0.8 eV for each Am atom, and tetravalent by 0.4. So it can make americium divalent where it really isn't.", "The moments on americium are the spins alone, without the orbital moment, which opposes the spin and is usually as large or larger. The real moments on americium, and their order, may be quite different, or they may vanish.", "r²SCAN+rVV10 can give a metal moments that are too large, or that the real one lacks, and can choose the wrong order."], "caution": "Some of these results are doubtful; see the notes after them.", "structure": {"cell": {"a": 13.465, "b": 4.186, "c": 10.456, "beta": 118.92}, "sites": [["Am", "2a", 0, 0, 0], ["I", "2a", 0.0082, 0, 0.3276], ["I", "2a", 0.2405, 0, 0.5321], ["I", "2a", 0.3137, 0, 0.9564], ["I", "2a", 0.4972, 0, 0.7559], ["I", "2a", 0.6878, 0, 0.1759]], "relaxed_in": "r²SCAN+rVV10", "starting_structure": "a guess, made by putting other elements into another crystal's structure, with its cell estimated from like compounds, by learned potentials and a fit to DFT's volumes"}, "values": {"magnetic_order": "ferromagnetic", "kind_of_order_is_decided_in_this_method": false, "net_moment_μB_per_formula_unit": 6.01, "magnetisation_T": 0.27, "site_moments_μB": {"Am": 6.14, "I1": -0.05, "I3": -0.09, "I4": -0.06, "I5": -0.1}, "spin_polarisation_at_fermi_level_percent": 72, "with_spin_orbit": {"sizes_of_spin_moments_μB": {"Am": 5.94}, "net_spin_moment_μB_per_formula_unit": 5.92}, "without_it_on_the_same_k_points": {"sizes_of_spin_moments_μB": {"Am": 6.14}, "net_spin_moment_μB_per_formula_unit": 6.01}, "list_of_orders": [{"order": "parallel spins", "energy_meV_per_magnetic_atom": 0}, {"order": "spins opposed in none of the Am–Am pairs at 4.19 Å, none at 7.05 Å and all at 9.54 Å", "energy_meV_per_magnetic_atom": 1.2}, {"order": "spins opposed in none of the Am–Am pairs at 4.19 Å, all at 7.05 Å and none at 9.54 Å", "energy_meV_per_magnetic_atom": 3.4}, {"order": "spins opposed in none of the Am–Am pairs at 4.19 Å, all at 7.05 Å and all at 9.54 Å", "energy_meV_per_magnetic_atom": 3.9}, {"order": "spins opposed in all of the Am–Am pairs at 4.19 Å, half at 7.05 Å and half at 9.54 Å", "energy_meV_per_magnetic_atom": 18.5}]}, "ground_state": {"method": "r²SCAN+rVV10", "program": "dft", "energy_above_hull_meV_per_atom": 44}, "notes_on_the_results": {"notes": ["By their coarse meshes of k-points, the list's energies can be several meV off.", "The crystal's relaxation moved far from the starting structure.", "The magnetic order is undecided, since the lowest states are too close to rank with confidence. One of them has opposed spins and no net moment, and the values are for another.", "This is the lowest state found from ten collinear starts. The list's distances and energies, per Am, are from rougher runs with fewer k-points, on the structure relaxed from parallel spins. With the full k-points, and relaxed only where that promised a gain, the best other state lies 0.8 meV per Am higher. The list leaves out further states, from +8.1 up.", "The minority spin has a gap of 1.57 eV, with the Fermi level within 0.05 eV of its lower edge. r²SCAN puts the filled 5f levels of americium too high and the empty ones too low, which can close a gap, and then makes its magnetic order and spin polarisation unreliable. Such salts are usually insulators, so the real crystal may well have a gap."]}}